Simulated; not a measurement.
{"formula": "SrCoNiP2", "space_group": "I-4m2", "property": "relaxed structure and formation energy", "method": {"name": "r²SCAN", "program": "dft", "known_error": "On magnetic metals in our tests, it missed measured formation enthalpies by 0.08 eV per atom and volumes by 2% on average. Its competing phases and elements may have used any of our builds. Put on one zero, their energies agreed within 0.13 meV per atom in nine of ten, but about one magnetic run in fifty ended in another state."}, "notes": ["A learned potential took the relaxation's first steps, and DFT finished it. No distortion of lower symmetry was looked for, except any that an order of spins or orbitals brings, so the crystal may be unstable against one.", "The hull is built from a list of measured and predicted phases of these elements, in the same method. Most of those were relaxed by a learned potential and then loosely by DFT, which in a few left the potential's cell as it was.", "In our tests the cohesive energies of 22 transition metals missed by 0.4 eV per atom on average, and a compound carries its elements' errors in proportion.", "The states at the Fermi level are averaged over about 0.1 eV.", "Our list of phases has no other structure of this formula, so none was compared.", "r²SCAN puts the magnetic metals Cr, Fe and Co too low in energy beside many of their compounds, so one that has been made can seem unstable, most of all where that element is among its competing phases. In our tests, the formation energies of CoSb, Co₂P, Zr₂Co, HfCo₂, FeGe, FeSi and Cr₃Si lay about 0.1 to 0.2 eV per atom above measured ones, but those of Pt's alloys with Cr or Fe (CrPt₃, FePt, FePt₃ and Fe₃Pt) lay about as far below.", "r²SCAN can give a metal moments that are too large, or that the real one lacks, and can choose the wrong order."], "caution": "Some of these results are doubtful; see the notes after them.", "values": {"formation_energy_eV_per_atom": -0.852, "energy_above_hull_meV_per_atom": 6, "cohesive_energy_eV_per_atom": 4.44, "band_gap_eV": 0.0, "states_at_fermi_level_per_eV_per_atom": 0.46, "unenhanced_sommerfeld_coefficient_mJ_per_K2_per_mol_of_atoms": 1.08, "density_g_per_cm3": 5.33, "volume_Å3_per_atom": 16.66, "magnetic_order": "antiferromagnetic", "kind_of_order_is_decided_in_this_method": false, "net_moment_μB_per_formula_unit": 0.0, "dimensions_of_bonding": 3, "is_polar": false, "nearest_neighbours_Å": {"Co–P": 2.23, "Ni–P": 2.23, "Sr–P": 3.19}, "neighbours": {"Sr": "8 P at 3.19 Å [SrP₈ cube]", "Co": "4 P at 2.23 Å and 4 Ni at 2.69 Å [CoP₄ tetrahedron, angles 106 to 117°]", "Ni": "4 P at 2.23 Å and 4 Co at 2.69 Å [NiP₄ tetrahedron, angles 106 to 117°]", "P": "2 Co at 2.23 Å, 2 Ni at 2.23 Å and 4 Sr at 3.19 Å"}, "shortest_distances_of_other_pairs_Å": {"Sr–Co": 3.45, "Sr–Ni": 3.45, "Sr–Sr": 3.8, "Co–Co": 3.8, "Ni–Ni": 3.8}, "lowest_mixture_of_other_formulas": [{"formula": "SrCo2P2", "space_group": "I4/mmm", "share_of_atoms": 0.5, "formation_energy_eV_per_atom": -0.845, "structure_is_from": "the Materials Project"}, {"formula": "SrNi5P3", "space_group": "Cmcm", "share_of_atoms": 0.36, "formation_energy_eV_per_atom": -0.764, "structure_is_from": "the Materials Project"}, {"formula": "Sr3P4", "space_group": "Fdd2", "share_of_atoms": 0.14, "formation_energy_eV_per_atom": -1.147, "structure_is_from": "the Materials Project"}], "energy_above_that_mixture_meV_per_atom": 6}, "structure": {"cell": {"a": 3.803, "c": 11.517}, "sites": [["Sr", "2a", 0, 0, 0], ["Co", "2c", 0, 0.5, 0.25], ["Ni", "2d", 0, 0.5, 0.75], ["P", "4e", 0, 0, 0.3507]], "relaxed_in": "r²SCAN", "before_relaxation": {"source": "a calculated one from the Alexandria database", "space_group": "I-4m2", "cell": {"a": 3.847, "c": 11.374}, "sites": [["Sr", "2a", 0, 0, 0], ["Co", "2c", 0, 0.5, 0.25], ["Ni", "2d", 0, 0.5, 0.75], ["P", "4e", 0, 0, 0.3497]]}}, "notes_on_the_results": {"notes": ["Through its 8 P, Sr shares faces with 4 Sr, edges with 4 Sr, 4 Co and 4 Ni, and corners with 8 Co and 8 Ni. Through its 4 P, Co shares edges with 4 Sr and 4 Ni, and corners with 8 Sr and 4 Co (Co–P–Co 117°). Through its 4 P, Ni shares edges with 4 Sr and 4 Co, and corners with 8 Sr and 4 Ni (Ni–P–Ni 117°).", "The formation energy is relative to fcc Sr (ferromagnetic in r²SCAN, unlike the real metal; the moments lower that metal by about 8 meV per Sr atom), ferromagnetic fcc Co (lower in r²SCAN than its usual form), ferromagnetic fcc Ni and black P (measured enthalpies usually start from red P or else from white P, which lies higher).", "The magnetic order is undecided, since the lowest states are too close to rank with confidence."]}, "run_times": {"relaxation_and_ground_state": ["The learned potential PET-OMat, first guess at the structure, which DFT may not use (5 atoms): 12 s on 4 vCPUs (Intel Xeon).", "r²SCAN single point, 10 runs: from 6 s (5 atoms, 100 k-points, spin-polarised) to 77 s (5 atoms, 2,304 k-points, spin-polarised) on 4 vCPUs (Intel Xeon), summing to 3.9 min.", "r²SCAN single point, 4 runs (spin-polarised): from 15 s (10 atoms, 288 k-points, light settings) to 2.2 min (20 atoms, 576 k-points) on 16 vCPUs (AMD EPYC), summing to 3.2 min.", "r²SCAN relaxation (5 atoms, 512 k-points, spin-polarised, 6 steps): 27 s on 4 vCPUs (Intel Xeon).", "r²SCAN relaxation (20 atoms, 120 k-points, spin-polarised, 5 steps): 39 s on 16 vCPUs (AMD EPYC).", "r²SCAN single point with band energies (10 atoms, 1,152 k-points, bands at 126 k-points, spin-polarised): 34 s on 16 vCPUs (AMD EPYC).", "Together these used 89 vCPU-minutes."]}}